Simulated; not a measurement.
{"material": "amorphous Si₀.₇Ca₀.₃O₁.₇ on GaAs", "family": "amorphous insulators on silicon, germanium and other cubic channels", "design": {"channel": "GaAs", "host": "Si", "guest": "Ca", "share": 0.3, "nitrogen": 0}, "what": "one periodic stack of amorphous Si₀.₇Ca₀.₃O₁.₇ and GaAs(001), with two interfaces", "formula": "Ca16Ga48As40O102Si37", "method": "A stack is periodic, with two abrupt interfaces on GaAs(001), and has no native oxide, interlayer, hydrogen or fixed charge. Both of the channel's faces end in Ga. The insulator has just enough extra anions to take the electrons of the faces' cut bonds. The insulator was melted and quenched between the faces by the learned potential PET-MAD, with every mass set to 25 u, under restraints that keep the channel whole, its back bonds free of anions, the anions apart and the film unpolarised. Then r²SCAN relaxed it for up to about eight steps at one k-point, with the channel's inner planes held, and lined up the two sides by the potentials at their atoms. The insulator's edges are medians over 6 cells of the glass alone, which PET-MAD quenched and r²SCAN relaxed. They are from PBE0 with 1/ε∞ of exact exchange, in one snapshot of PET-MAD's zero-point and 300 K vibrations. The channel's edges are HSE06's at r²SCAN's lattice, with the valence edge raised as spin–orbit coupling raises r²SCAN's. The code is our DFT code, but for the channel's lattice and spin–orbit shift and the glass's ε∞, which are VASP's.", "check_against_measurements": {"summary": "This method failed its check, against internal photoemission from one group on 12 channels and photoemission from seven groups on silicon. Between channels, a change in the insulator's conduction edge over the channel's valence edge was 0.68 eV off (root mean square), where 0.5 was allowed and predicting no change gives 0.70. A change of insulator was 0.69 eV off for electrons, against 0.64, and 0.87 for holes, against 0.92. Without silica, both were about twice as far off as predicting no change. Against internal photoemission, the conduction edges of insulators other than silica lay 0.5 eV too low on silicon, on average, and 0.5 eV too high on germanium. Barriers for holes were 0.7 eV too high on average, and Al₂O₃'s and HfO₂'s on silicon 0.9 to 2.3 eV too high. Nine of the alloy channels weren't compared, SiGe among them. The channel's gap, which the barrier for electrons subtracts, is unchecked, as are the density, the permittivity and the bonds.", "properties": {}}, "caveats": ["The potential feels no long-range field, and it sets where the ions near the interface end up, and so the interface's dipole. Melting eight pairs again in r²SCAN moved their mean barriers by up to 0.7 eV, and the standard errors leave that out.", "A stack has a gap if r²SCAN gives it over 0.3 eV at its one k-point. The others are averaged in, and the mean is unsound if they are the majority.", "By our own rule, a cell is partly crystallised if its cations' strongest Bragg peak is over half a perfect crystal's. Glassy ones have 0.15 to 0.4 of it, and some lie between.", "The hybrid's gaps of these glasses can miss those of real films by about 2 eV either way. Silica's is 9.9 eV against a measured 8.9 (Afanas'ev and Stesmans, 2000)."], "this_stack": {"electron_barrier_ev": 2.834, "hole_barrier_ev": 4.158, "r2scan_gap_at_one_k_point_ev": 1.802}, "mean_of_all_stacks": {"electron_barrier_ev": 2.799, "hole_barrier_ev": 4.192, "percent_with_a_gap": 100.0}, "partly_crystallised": false, "strongest_bragg_peak_of_the_cations": 0.169, "mean_atom_of_the_channel_faces": {"bonds_to_insulator_anions": 2.0, "bonds_to_insulator_cations": 0.062, "bonds_along_the_face": 0.0, "share_with_under_four_bonds": 0.125}, "largest_force_left_ev_angstrom": 0.103, "quench_ps": 13.8, "structure_from_learned_potential": {"lattice_angstrom": [[11.336, 0.0, 0.0], [0.0, 11.336, 0.0], [0.0, 0.0, 33.205]], "sites_fractional": [["Ga", 0.9901, 0.9919, 0.4244], ["Ga", 0.2686, 0.2686, 0.4276], ["Ga", 0.9988, 0.4795, 0.4249], ["Ga", 0.2602, 0.7611, 0.4284], ["Ga", 0.4794, 0.9674, 0.4327], ["Ga", 0.7894, 0.2849, 0.4482], ["Ga", 0.5203, 0.5197, 0.4096], ["Ga", 0.7543, 0.7513, 0.4288], ["As", 0.135, 0.3748, 0.3811], ["As", 0.3776, 0.1185, 0.3888], ["As", 0.1302, 0.8768, 0.3842], ["As", 0.3614, 0.6269, 0.3795], ["As", 0.6378, 0.3596, 0.3871], ["As", 0.8712, 0.1393, 0.3894], ["As", 0.6284, 0.8787, 0.3867], ["As", 0.8678, 0.6133, 0.3863], ["Ga", 0.0003, 0.2478, 0.3429], ["Ga", 0.252, 0.0035, 0.3418], ["Ga", 0.9981, 0.7448, 0.3437], ["Ga", 0.2467, 0.4989, 0.3379], ["Ga", 0.5022, 0.2461, 0.3435], ["Ga", 0.7535, 0.0081, 0.344], ["Ga", 0.5014, 0.7544, 0.342], ["Ga", 0.7464, 0.4946, 0.3415], ["As", 0.125, 0.125, 0.2987], ["As", 0.375, 0.375, 0.2987], ["As", 0.125, 0.625, 0.2987], ["As", 0.375, 0.875, 0.2987], ["As", 0.625, 0.125, 0.2987], ["As", 0.875, 0.375, 0.2987], ["As", 0.625, 0.625, 0.2987], ["As", 0.875, 0.875, 0.2987], ["Ga", 0.0, 0.0, 0.2561], ["Ga", 0.25, 0.25, 0.2561], ["Ga", 0.0, 0.5, 0.2561], ["Ga", 0.25, 0.75, 0.2561], ["Ga", 0.5, 0.0, 0.2561], ["Ga", 0.75, 0.25, 0.2561], ["Ga", 0.5, 0.5, 0.2561], ["Ga", 0.75, 0.75, 0.2561], ["As", 0.125, 0.375, 0.2134], ["As", 0.375, 0.125, 0.2134], ["As", 0.125, 0.875, 0.2134], ["As", 0.375, 0.625, 0.2134], ["As", 0.625, 0.375, 0.2134], ["As", 0.875, 0.125, 0.2134], ["As", 0.625, 0.875, 0.2134], ["As", 0.875, 0.625, 0.2134], ["Ga", 0.0, 0.25, 0.1707], ["Ga", 0.25, 0.0, 0.1707], ["Ga", 0.0, 0.75, 0.1707], ["Ga", 0.25, 0.5, 0.1707], ["Ga", 0.5, 0.25, 0.1707], ["Ga", 0.75, 0.0, 0.1707], ["Ga", 0.5, 0.75, 0.1707], ["Ga", 0.75, 0.5, 0.1707], ["As", 0.125, 0.125, 0.128], ["As", 0.375, 0.375, 0.128], ["As", 0.125, 0.625, 0.128], ["As", 0.375, 0.875, 0.128], ["As", 0.625, 0.125, 0.128], ["As", 0.875, 0.375, 0.128], ["As", 0.625, 0.625, 0.128], ["As", 0.875, 0.875, 0.128], ["Ga", 0.0009, 0.0011, 0.0838], ["Ga", 0.246, 0.2533, 0.0852], ["Ga", 0.0053, 0.5023, 0.0845], ["Ga", 0.2528, 0.7474, 0.0846], ["Ga", 0.4964, 0.0031, 0.0874], ["Ga", 0.7492, 0.2512, 0.0866], ["Ga", 0.5069, 0.5005, 0.084], ["Ga", 0.7495, 0.7509, 0.0857], ["As", 0.1393, 0.3893, 0.0412], ["As", 0.3751, 0.1289, 0.0457], ["As", 0.1471, 0.8871, 0.0405], ["As", 0.3861, 0.6281, 0.0408], ["As", 0.6403, 0.3792, 0.0408], ["As", 0.8652, 0.1269, 0.0431], ["As", 0.6252, 0.8831, 0.047], ["As", 0.875, 0.624, 0.0406], ["Ga", 0.9893, 0.2682, 0.0093], ["Ga", 0.2983, 0.9952, 0.9943], ["Ga", 0.9936, 0.7765, 0.0108], ["Ga", 0.3103, 0.4748, 0.9966], ["Ga", 0.5067, 0.2487, 0.0045], ["Ga", 0.7028, 0.0377, 0.003], ["Ga", 0.4955, 0.7774, 0.0021], ["Ga", 0.7877, 0.4703, 0.9941], ["O", 0.2551, 0.5639, 0.8695], ["Ca", 0.3034, 0.748, 0.7581], ["Si", 0.7841, 0.7518, 0.719], ["O", 0.0755, 0.1801, 0.5978], ["O", 0.4511, 0.683, 0.8369], ["O", 0.7886, 0.5757, 0.6108], ["Si", 0.5934, 0.1948, 0.8715], ["Si", 0.7472, 0.6085, 0.7953], ["O", 0.7068, 0.7551, 0.566], ["O", 0.2393, 0.4869, 0.7278], ["O", 0.1238, 0.3861, 0.5043], ["O", 0.4618, 0.0199, 0.8018], ["O", 0.0842, 0.4863, 0.789], ["Si", 0.2499, 0.1996, 0.7736], ["O", 0.3359, 0.9578, 0.8675], ["Si", 0.345, 0.5318, 0.6937], ["Si", 0.5908, 0.9119, 0.6985], ["Si", 0.4021, 0.4498, 0.4958], ["Si", 0.1543, 0.1663, 0.9417], ["O", 0.2209, 0.0994, 0.5462], ["O", 0.4784, 0.9619, 0.726], ["O", 0.2762, 0.7595, 0.9034], ["O", 0.6875, 0.0192, 0.6962], ["O", 0.152, 0.4029, 0.585], ["Si", 0.0583, 0.3192, 0.6118], ["Si", 0.9636, 0.451, 0.8153], ["O", 0.2646, 0.5465, 0.654], ["Si", 0.8369, 0.882, 0.9378], ["Si", 0.6844, 0.6191, 0.5811], ["O", 0.3313, 0.1846, 0.6139], ["O", 0.4484, 0.453, 0.856], ["O", 0.1308, 0.7505, 0.7258], ["O", 0.2082, 0.7466, 0.479], ["O", 0.5789, 0.1585, 0.5381], ["Si", 0.0994, 0.6685, 0.4947], ["O", 0.8881, 0.9563, 0.8987], ["O", 0.8082, 0.2089, 0.7246], ["Ca", 0.9604, 0.1496, 0.7755], ["O", 0.0119, 0.1967, 0.5209], ["O", 0.742, 0.5377, 0.9455], ["O", 0.5977, 0.1502, 0.7515], ["Si", 0.6742, 0.4287, 0.5141], ["Si", 0.9296, 0.872, 0.4885], ["O", 0.4528, 0.448, 0.6806], ["O", 0.1953, 0.2956, 0.9277], ["Si", 0.6797, 0.8113, 0.5216], ["O", 0.5322, 0.41, 0.5086], ["O", 0.1048, 0.3124, 0.6583], ["Si", 0.58, 0.7268, 0.8536], ["O", 0.9418, 0.8611, 0.9688], ["O", 0.4698, 0.0268, 0.483], ["O", 0.4162, 0.8078, 0.4474], ["Si", 0.23, 0.8641, 0.8747], ["O", 0.7364, 0.4264, 0.4705], ["O", 0.2613, 0.0718, 0.9468], ["Si", 0.2248, 0.6256, 0.913], ["Si", 0.487, 0.6994, 0.4722], ["O", 0.1766, 0.8359, 0.8286], ["O", 0.7873, 0.0324, 0.7743], ["Si", 0.719, 0.1883, 0.5309], ["Si", 0.1781, 0.4595, 0.5408], ["O", 0.4087, 0.3562, 0.9791], ["Si", 0.3023, 0.0692, 0.5868], ["O", 0.8507, 0.9194, 0.6078], ["O", 0.5843, 0.8553, 0.8709], ["Ca", 0.0414, 0.4184, 0.9242], ["Ca", 0.3449, 0.384, 0.6203], ["O", 0.8306, 0.9089, 0.524], ["O", 0.7441, 0.7539, 0.4836], ["O", 0.9251, 0.3543, 0.6099], ["O", 0.8827, 0.8616, 0.4407], ["O", 0.5839, 0.6402, 0.4412], ["O", 0.3999, 0.5892, 0.4822], ["O", 0.308, 0.5622, 0.7959], ["O", 0.1507, 0.2006, 0.457], ["O", 0.6427, 0.2618, 0.8325], ["Si", 0.4766, 0.0749, 0.7563], ["O", 0.9015, 0.3383, 0.7956], ["Si", 0.8669, 0.6175, 0.649], ["O", 0.019, 0.9806, 0.4788], ["O", 0.5924, 0.7215, 0.9615], ["O", 0.0175, 0.0217, 0.8367], ["O", 0.9845, 0.6921, 0.6411], ["O", 0.6596, 0.0738, 0.8799], ["Ca", 0.0422, 0.8753, 0.6219], ["O", 0.659, 0.8174, 0.7281], ["O", 0.796, 0.7517, 0.9193], ["O", 0.4216, 0.0062, 0.565], ["Ca", 0.7449, 0.9445, 0.8365], ["O", 0.009, 0.9951, 0.5605], ["O", 0.322, 0.4432, 0.5372], ["O", 0.7792, 0.6419, 0.7498], ["O", 0.9873, 0.452, 0.8629], ["O", 0.4452, 0.1573, 0.8669], ["O", 0.7528, 0.1684, 0.4838], ["O", 0.3995, 0.6526, 0.7127], ["O", 0.6604, 0.5004, 0.8001], ["O", 0.9105, 0.3767, 0.9765], ["Ca", 0.7032, 0.3249, 0.7752], ["O", 0.1134, 0.9112, 0.8977], ["O", 0.233, 0.9765, 0.6152], ["Si", 0.3754, 0.0664, 0.8381], ["Ca", 0.8924, 0.3243, 0.6728], ["Si", 0.863, 0.9847, 0.5667], ["Ca", 0.0928, 0.5787, 0.6841], ["Si", 0.7285, 0.0949, 0.7356], ["O", 0.9038, 0.8244, 0.7224], ["O", 0.0559, 0.9326, 0.7674], ["Si", 0.2197, 0.4634, 0.7755], ["O", 0.4107, 0.8918, 0.9755], ["O", 0.7989, 0.1113, 0.5616], ["O", 0.0795, 0.1617, 0.9826], ["O", 0.5469, 0.849, 0.659], ["O", 0.3588, 0.3747, 0.4574], ["Si", 0.0812, 0.1167, 0.5536], ["O", 0.2664, 0.3355, 0.789], ["Si", 0.5163, 0.035, 0.5282], ["O", 0.6894, 0.5478, 0.5394], ["O", 0.9396, 0.81, 0.8281], ["O", 0.728, 0.326, 0.5425], ["O", 0.9004, 0.5137, 0.6804], ["Ca", 0.5645, 0.6334, 0.6719], ["Si", 0.0597, 0.2746, 0.4838], ["O", 0.5839, 0.1245, 0.98], ["O", 0.6883, 0.7224, 0.8196], ["Si", 0.372, 0.5598, 0.8408], ["O", 0.261, 0.1232, 0.8161], ["O", 0.5406, 0.7529, 0.513], ["O", 0.2934, 0.5483, 0.9464], ["O", 0.6186, 0.9368, 0.5372], ["O", 0.8749, 0.5712, 0.8151], ["O", 0.6233, 0.6304, 0.8882], ["Ca", 0.9491, 0.6635, 0.8732], ["O", 0.58, 0.2906, 0.9072], ["O", 0.137, 0.5947, 0.5356], ["Ca", 0.6435, 0.4355, 0.867], ["O", 0.0546, 0.1316, 0.9062], ["Ca", 0.1831, 0.1194, 0.6649], ["O", 0.3658, 0.1597, 0.7468], ["Ca", 0.5367, 0.9777, 0.9245], ["Si", 0.6843, 0.6617, 0.9324], ["Si", 0.0165, 0.0106, 0.8862], ["O", 0.0718, 0.955, 0.6872], ["Ca", 0.3841, 0.343, 0.9103], ["O", 0.5607, 0.6284, 0.6049], ["Ca", 0.524, 0.832, 0.5938], ["O", 0.992, 0.756, 0.5073], ["Si", 0.0441, 0.8637, 0.7225], ["O", 0.7259, 0.9491, 0.956], ["O", 0.0853, 0.6219, 0.9206], ["Si", 0.0445, 0.891, 0.8137], ["O", 0.7654, 0.6976, 0.6742], ["O", 0.0622, 0.5815, 0.4592], ["O", 0.9534, 0.3354, 0.4558], ["O", 0.1348, 0.1807, 0.7479]]}, "structure_after_r2scan": {"lattice_angstrom": [[11.336, 0.0, 0.0], [0.0, 11.336, 0.0], [0.0, 0.0, 33.205]], "sites_fractional": [["Ga", 0.9888, 0.9877, 0.4244], ["Ga", 0.2626, 0.2653, 0.427], ["Ga", 0.9926, 0.4764, 0.4246], ["Ga", 0.2576, 0.7569, 0.428], ["Ga", 0.4748, 0.9651, 0.4324], ["Ga", 0.7834, 0.2786, 0.4462], ["Ga", 0.5187, 0.5175, 0.4097], ["Ga", 0.7502, 0.749, 0.4279], ["As", 0.1315, 0.3743, 0.3811], ["As", 0.3747, 0.117, 0.3887], ["As", 0.1288, 0.8745, 0.3842], ["As", 0.3603, 0.6241, 0.3796], ["As", 0.6345, 0.3581, 0.3864], ["As", 0.8706, 0.1352, 0.3894], ["As", 0.6253, 0.8783, 0.3866], ["As", 0.8644, 0.6106, 0.386], ["Ga", 0.9986, 0.246, 0.3428], ["Ga", 0.2504, 0.0019, 0.3417], ["Ga", 0.9962, 0.7429, 0.3438], ["Ga", 0.2452, 0.4968, 0.3379], ["Ga", 0.499, 0.2446, 0.3432], ["Ga", 0.7523, 0.0064, 0.3439], ["Ga", 0.5, 0.7531, 0.342], ["Ga", 0.744, 0.4927, 0.341], ["As", 0.125, 0.125, 0.2987], ["As", 0.375, 0.375, 0.2987], ["As", 0.125, 0.625, 0.2987], ["As", 0.375, 0.875, 0.2987], ["As", 0.625, 0.125, 0.2987], ["As", 0.875, 0.375, 0.2987], ["As", 0.625, 0.625, 0.2987], ["As", 0.875, 0.875, 0.2987], ["Ga", 0.0, 0.0, 0.2561], ["Ga", 0.25, 0.25, 0.2561], ["Ga", 0.0, 0.5, 0.2561], ["Ga", 0.25, 0.75, 0.2561], ["Ga", 0.5, 0.0, 0.2561], ["Ga", 0.75, 0.25, 0.2561], ["Ga", 0.5, 0.5, 0.2561], ["Ga", 0.75, 0.75, 0.2561], ["As", 0.125, 0.375, 0.2134], ["As", 0.375, 0.125, 0.2134], ["As", 0.125, 0.875, 0.2134], ["As", 0.375, 0.625, 0.2134], ["As", 0.625, 0.375, 0.2134], ["As", 0.875, 0.125, 0.2134], ["As", 0.625, 0.875, 0.2134], ["As", 0.875, 0.625, 0.2134], ["Ga", 0.0, 0.25, 0.1707], ["Ga", 0.25, 0.0, 0.1707], ["Ga", 0.0, 0.75, 0.1707], ["Ga", 0.25, 0.5, 0.1707], ["Ga", 0.5, 0.25, 0.1707], ["Ga", 0.75, 0.0, 0.1707], ["Ga", 0.5, 0.75, 0.1707], ["Ga", 0.75, 0.5, 0.1707], ["As", 0.125, 0.125, 0.128], ["As", 0.375, 0.375, 0.128], ["As", 0.125, 0.625, 0.128], ["As", 0.375, 0.875, 0.128], ["As", 0.625, 0.125, 0.128], ["As", 0.875, 0.375, 0.128], ["As", 0.625, 0.625, 0.128], ["As", 0.875, 0.875, 0.128], ["Ga", 0.0003, 0.0011, 0.0838], ["Ga", 0.2462, 0.2526, 0.0849], ["Ga", 0.0052, 0.5018, 0.0843], ["Ga", 0.2522, 0.7474, 0.0841], ["Ga", 0.4967, 0.0021, 0.087], ["Ga", 0.7483, 0.2514, 0.0863], ["Ga", 0.5058, 0.5006, 0.0838], ["Ga", 0.7497, 0.7502, 0.0855], ["As", 0.1372, 0.3865, 0.0401], ["As", 0.3734, 0.1263, 0.0447], ["As", 0.1452, 0.8875, 0.0397], ["As", 0.3829, 0.6251, 0.0397], ["As", 0.6373, 0.378, 0.0401], ["As", 0.8629, 0.1242, 0.0428], ["As", 0.6239, 0.8802, 0.0458], ["As", 0.8732, 0.6218, 0.0399], ["Ga", 0.9853, 0.2657, 0.0087], ["Ga", 0.2942, 0.9931, 0.9931], ["Ga", 0.9929, 0.7738, 0.0102], ["Ga", 0.306, 0.4705, 0.995], ["Ga", 0.5051, 0.246, 0.0033], ["Ga", 0.7011, 0.0362, 0.0021], ["Ga", 0.4924, 0.7742, 0.0011], ["Ga", 0.7849, 0.4685, 0.9937], ["O", 0.2508, 0.557, 0.8669], ["Ca", 0.2933, 0.7354, 0.7557], ["Si", 0.7752, 0.7421, 0.7169], ["O", 0.0669, 0.1783, 0.5968], ["O", 0.4482, 0.6719, 0.8342], ["O", 0.78, 0.5695, 0.6085], ["Si", 0.5831, 0.1852, 0.8697], ["Si", 0.743, 0.5976, 0.7929], ["O", 0.6996, 0.7522, 0.5655], ["O", 0.2332, 0.4799, 0.7251], ["O", 0.1191, 0.3823, 0.503], ["O", 0.4567, 0.0126, 0.7987], ["O", 0.0807, 0.475, 0.787], ["Si", 0.244, 0.1884, 0.7697], ["O", 0.3299, 0.9498, 0.8641], ["Si", 0.3376, 0.5244, 0.6905], ["Si", 0.5844, 0.9031, 0.6955], ["Si", 0.3969, 0.447, 0.4948], ["Si", 0.1486, 0.162, 0.94], ["O", 0.2131, 0.0961, 0.5456], ["O", 0.473, 0.9541, 0.7228], ["O", 0.2716, 0.7522, 0.9006], ["O", 0.6832, 0.0083, 0.6937], ["O", 0.146, 0.3985, 0.5837], ["Si", 0.0501, 0.3173, 0.6105], ["Si", 0.9592, 0.4416, 0.8133], ["O", 0.2562, 0.5387, 0.6511], ["Si", 0.8349, 0.8764, 0.9367], ["Si", 0.6767, 0.6148, 0.5788], ["O", 0.3221, 0.1819, 0.6131], ["O", 0.4435, 0.4431, 0.854], ["O", 0.1202, 0.7407, 0.7236], ["O", 0.2018, 0.7439, 0.4784], ["O", 0.5718, 0.156, 0.5378], ["Si", 0.0927, 0.6665, 0.4943], ["O", 0.8839, 0.9519, 0.8975], ["O", 0.8035, 0.1985, 0.7222], ["Ca", 0.9554, 0.1395, 0.7728], ["O", 0.005, 0.1941, 0.5199], ["O", 0.7367, 0.535, 0.9449], ["O", 0.592, 0.1418, 0.7481], ["Si", 0.6688, 0.4251, 0.5123], ["Si", 0.9226, 0.868, 0.4882], ["O", 0.4459, 0.4418, 0.677], ["O", 0.1893, 0.2913, 0.9259], ["Si", 0.6752, 0.811, 0.5213], ["O", 0.5266, 0.4059, 0.5075], ["O", 0.0919, 0.3103, 0.6575], ["Si", 0.5763, 0.7165, 0.8513], ["O", 0.9412, 0.8538, 0.967], ["O", 0.4617, 0.0249, 0.4827], ["O", 0.4132, 0.8053, 0.447], ["Si", 0.2242, 0.8568, 0.8723], ["O", 0.7307, 0.4207, 0.4689], ["O", 0.2563, 0.0686, 0.9453], ["Si", 0.2196, 0.6185, 0.9103], ["Si", 0.484, 0.6972, 0.4715], ["O", 0.1684, 0.827, 0.8266], ["O", 0.7799, 0.024, 0.7721], ["Si", 0.7118, 0.1851, 0.5298], ["Si", 0.1721, 0.4558, 0.5396], ["O", 0.4061, 0.3532, 0.9776], ["Si", 0.2937, 0.0659, 0.5863], ["O", 0.8446, 0.9192, 0.6079], ["O", 0.5785, 0.8456, 0.8681], ["Ca", 0.0341, 0.412, 0.9232], ["Ca", 0.3431, 0.3805, 0.6166], ["O", 0.8231, 0.9059, 0.5239], ["O", 0.7396, 0.7558, 0.4829], ["O", 0.9175, 0.3543, 0.6076], ["O", 0.8813, 0.8564, 0.4399], ["O", 0.5824, 0.6391, 0.4408], ["O", 0.397, 0.5865, 0.4812], ["O", 0.305, 0.5498, 0.7934], ["O", 0.1441, 0.1957, 0.456], ["O", 0.6386, 0.2517, 0.8314], ["Si", 0.4712, 0.0663, 0.7531], ["O", 0.8982, 0.3281, 0.7935], ["Si", 0.8587, 0.6113, 0.6465], ["O", 0.0117, 0.9776, 0.4793], ["O", 0.5851, 0.7215, 0.9582], ["O", 0.0114, 0.0137, 0.8348], ["O", 0.9773, 0.6842, 0.6386], ["O", 0.6474, 0.0634, 0.8782], ["Ca", 0.0342, 0.8698, 0.621], ["O", 0.6491, 0.8065, 0.7253], ["O", 0.791, 0.7477, 0.9174], ["O", 0.4134, 0.0035, 0.5646], ["Ca", 0.735, 0.9382, 0.8349], ["O", 0.0017, 0.9927, 0.5601], ["O", 0.3165, 0.4412, 0.5363], ["O", 0.7689, 0.6306, 0.7468], ["O", 0.9792, 0.4448, 0.861], ["O", 0.4355, 0.1531, 0.8627], ["O", 0.7449, 0.164, 0.4829], ["O", 0.3909, 0.6458, 0.7092], ["O", 0.6589, 0.4879, 0.799], ["O", 0.9053, 0.3734, 0.9754], ["Ca", 0.7002, 0.3123, 0.7744], ["O", 0.1095, 0.9057, 0.8958], ["O", 0.2239, 0.9738, 0.6147], ["Si", 0.3685, 0.0584, 0.8348], ["Ca", 0.8802, 0.318, 0.6702], ["Si", 0.8561, 0.9826, 0.5664], ["Ca", 0.084, 0.5683, 0.6815], ["Si", 0.7229, 0.0851, 0.7329], ["O", 0.8939, 0.8157, 0.7213], ["O", 0.0476, 0.9233, 0.7657], ["Si", 0.2154, 0.4528, 0.7727], ["O", 0.4062, 0.8885, 0.9748], ["O", 0.7917, 0.1087, 0.5607], ["O", 0.0704, 0.1588, 0.98], ["O", 0.5396, 0.8408, 0.6559], ["O", 0.3518, 0.372, 0.4568], ["Si", 0.0735, 0.1142, 0.5527], ["O", 0.2616, 0.3239, 0.7849], ["Si", 0.5083, 0.0329, 0.5279], ["O", 0.684, 0.546, 0.5367], ["O", 0.9309, 0.8024, 0.8265], ["O", 0.7213, 0.3229, 0.5413], ["O", 0.8904, 0.5075, 0.6782], ["Ca", 0.5564, 0.6294, 0.6692], ["Si", 0.0537, 0.2709, 0.4826], ["O", 0.5833, 0.1222, 0.9786], ["O", 0.6839, 0.7111, 0.8171], ["Si", 0.368, 0.5501, 0.8386], ["O", 0.2533, 0.1113, 0.8119], ["O", 0.5364, 0.7504, 0.5125], ["O", 0.2872, 0.5422, 0.9442], ["O", 0.6107, 0.9347, 0.537], ["O", 0.8736, 0.5636, 0.811], ["O", 0.6213, 0.6221, 0.8863], ["Ca", 0.9402, 0.6544, 0.8709], ["O", 0.5711, 0.2811, 0.9053], ["O", 0.1315, 0.5912, 0.5348], ["Ca", 0.6376, 0.425, 0.8663], ["O", 0.0518, 0.1265, 0.9034], ["Ca", 0.1716, 0.1168, 0.6648], ["O", 0.3598, 0.1495, 0.7429], ["Ca", 0.5375, 0.9626, 0.9248], ["Si", 0.6793, 0.6578, 0.9307], ["Si", 0.0123, 0.0046, 0.8845], ["O", 0.061, 0.9468, 0.6859], ["Ca", 0.3776, 0.3366, 0.9096], ["O", 0.5517, 0.6209, 0.602], ["Ca", 0.5096, 0.8237, 0.5905], ["O", 0.9859, 0.7536, 0.5079], ["Si", 0.0342, 0.8545, 0.721], ["O", 0.725, 0.9444, 0.9553], ["O", 0.0796, 0.6149, 0.9169], ["Si", 0.0363, 0.8825, 0.8121], ["O", 0.7581, 0.6919, 0.6715], ["O", 0.0524, 0.5804, 0.459], ["O", 0.9478, 0.3317, 0.4549], ["O", 0.1294, 0.1694, 0.7436]]}, "definitions": "The barrier for holes is the channel's valence edge less the insulator's, and that for electrons is the insulator's conduction edge less the channel's. By our own rule, the glass's valence edge passes over one filled level for every 20 anions, which in oxides usually puts it 0.2 to 0.7 eV under the highest, and with nitrogen can put it further. Its conduction edge passes over up to as many empty levels that are spread over fewer than ten atoms.", "run_times": ["r²SCAN and HSE06 on the channel's crystal in our DFT code (8 atoms): 46 s on 16 vCPUs (Intel Xeon).", "melt, quench and vibrations of the glass with PET-MAD, 6 runs (116 atoms): 2,373 to 3,043 s each on 4 vCPUs (AMD EPYC).", "r²SCAN relaxation of the glass in our DFT code, 6 runs (116 atoms): 282 to 1,093 s each on 16 vCPUs (AMD EPYC, Intel Xeon).", "levels of the glass in our DFT code, once with HSE06 and twice with dielectric-dependent PBE0, 6 runs (116 atoms): 269 to 482 s each on 16 vCPUs (AMD EPYC, Intel Xeon).", "melt and quench of the insulator on the channel with PET-MAD, 10 runs (243 atoms): 839 to 1,523 s each on 16 vCPUs (AMD EPYC, Intel Xeon).", "r²SCAN relaxation of the stack in our DFT code, 10 runs (243 atoms): 170 to 645 s each on 16 vCPUs (AMD EPYC, Intel Xeon)."]}